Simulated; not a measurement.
{"formula": "Ca3Ta2O8", "space_group": "C2/c", "property": "spin–orbit splittings at the band edges", "method": {"name": "r²SCAN with spin–orbit coupling", "program": "dft", "known_error": "In our tests on 11 semiconductors with no atom heavier than tellurium, r²SCAN's split-off energies were typically 5% under the measured ones (in Carrier and Wei, arXiv:cond-mat/0403409), while its gaps are usually too narrow, and its spin splittings have had only one test against measurement (Sakano et al., arXiv:1205.3005)."}, "notes": ["The bands, and so the gap, were made self-consistent with spin–orbit coupling, with no atom moved.", "The crystal has an inversion, which with time reversal keeps every level twofold, so no band's spins are split.", "Coordinates of k are in the reciprocal axes of the conventional cell.", "The remaining notes are on the crystal's structure and ground state.", "In a wide-gap oxide of Ti, V, Nb, Ta, Mo or W, the gap in r²SCAN is typically 0 to 15% below the measured edge of absorption, by our tests."], "caution": "The crystal's structure or ground state is in some doubt; see the notes after the results.", "structure": {"cell": {"a": 9.974, "b": 8.774, "c": 9.088, "beta": 113.41}, "sites": [["Ca", "4e", 0, 0.2223, 0.25], ["Ca", "8f", 0.1695, 0.0663, 0.0018], ["Ta", "8f", 0.0764, 0.3576, 0.6214], ["O", "8f", 0.023, 0.4199, 0.1122], ["O", "8f", 0.0602, 0.1583, 0.5293], ["O", "8f", 0.1228, 0.3117, 0.8566], ["O", "8f", 0.2227, 0.0955, 0.3169]], "relaxed_in": "r²SCAN", "starting_structure": "a calculated one from the Alexandria database"}, "values": {"r²SCAN_gap_without_the_coupling_eV": 4.72, "r²SCAN_gap_with_the_coupling_eV": 4.68, "valence_top_at": "Γ", "conduction_bottom_at": "zone-boundary point k = (0.5, 0.5, 0)", "valence_spin_splitting_meV": 0, "valence_spin_splitting_coefficient_α_eV_Å": 0, "conduction_spin_splitting_meV": 0, "conduction_spin_splitting_coefficient_α_eV_Å": 0}, "ground_state": {"method": "r²SCAN", "program": "dft", "energy_above_hull_meV_per_atom": 58, "magnetic_order": "none"}, "notes_on_the_results": {"notes": ["Without the coupling, the conduction edge at the zone-boundary point k = (0.5, 0.5, 0) has three levels within 206 meV. With it, the second pair of levels there lies 83 meV higher than the first, and the third 206 meV higher. The closest fit to one threefold level has a split-off energy of 38 meV. That doesn't count as a value, since unrelated levels can fit so small an energy by chance.", "Without the coupling, the valence edge isn't a threefold level that lies clear of the other bands, so it gets no split-off energy.", "The remaining notes are on the crystal's structure and ground state.", "Another structure of this formula, one from the Materials Project in space group I4_1/a, lies 33 meV per atom below the crystal."]}, "run_times": {"this_property": ["r²SCAN+SOC single point with band energies (26 atoms, 32 k-points, with a search for the band edges over many further k-points): 35 s on 16 vCPUs (AMD EPYC)."]}}